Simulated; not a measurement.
{"molecule": "Co(CO)(NO)(PH3)", "what": "The cross section and rate for the ionisation of carbonyl(nitrosyl)(phosphine)cobalt by electrons, with its polarisability, in the gas", "formula": "CH3CoNO2P", "ligands": {"CO": "carbonyl", "NO": "nitrosyl", "PH3": "phosphine"}, "about": "Each species is calculated as one molecule in vacuum, in its lowest form found. Molecules are chosen to fill series, and some have never been made.", "series": ["The ions of Co(CO)(NO)L (L neutral), in the gas"], "method": {"structure": "The lowest form found of the neutral, a singlet, from starts that the learned potential OrbMol-v2 proposed. It was relaxed in ωB97X-D3(BJ), in PySCF.", "cross_section": "The binary-encounter-Bethe (BEB) model of Kim and Rudd (Phys. Rev. A 50, 3954), a formula with no fitted constant, on the binding and kinetic energies of Hartree–Fock orbitals from PySCF 2.15.1. Those are in def2-TZVP. The highest level is moved to ωB97M-V's vertical ionisation energy, as is any that lies above that, and the others keep Hartree–Fock's energies, which are often too deep. The rates depend strongly on those levels, so they're rougher than the peak. It's the total over all the ions that a collision gives, but leaves out excitation followed by autoionisation. Orbitals of like energies are listed together. Atoms beyond Ne have that basis uncontracted, and SBKJC core potentials, after Huo and Kim (Chem. Phys. Lett. 319, 576). Ionisation from those cores is left out.", "on_G₀W₀'s_levels": "The same sum, on ωB97X-D3(BJ)'s orbitals in that basis, with their binding energies from PySCF's G₀W₀ (density-fitted, by analytic continuation), and with no level moved. Each estimates a band of the photoelectron spectrum, without spin–orbit coupling, though beyond about 20 eV a real band often breaks up into satellites. Levels that DFT puts deeper than 40 eV only keep DFT's energies, and are marked so. A level's make-up is Löwdin's, in the free atoms' orbitals. Each spin has levels of its own, which only roughly stand for the ion's multiplets.", "dipole_and_polarisability": "ωB97M-V without its VV10 term, in PySCF, with all electrons in x2c-TZVPPall and diffuse functions. The polarisability is the electronic part alone, from the dipole in small static fields."}, "checks_against_measurements": ["On 1 measured peak cross section of a transition metal's compound, BEB on Hartree–Fock's levels is off by 0.30 Å² (2.0%), but that is too few to judge. BEB on G₀W₀'s levels is off by 9.7%.", "The rates, and the cross sections away from the peak, aren't checked.", "On 23 measured first photoelectron bands of transition metals' compounds (mostly closed shells), G₀W₀ is off by a mean of 0.25 eV (2.6%) and at most 0.7 eV, which passes the limit of 5% that was set beforehand. Their deeper levels aren't checked.", "On 16 measured polarisabilities (of hydrides, halides, three metallocenes and OsO4), ωB97M-V is off by a mean of 0.31 Å³ (3.6%), which passes the limit of 6% that was set beforehand, as do its trends. It had no case like this one, so this counts as unchecked."], "doubts": ["Some of these results are doubtful; see the notes after them."], "vertical_ionisation_energy_eV": {"ωB97M-V": 7.15, "PBE0-D3(BJ)": 7.22, "r²SCAN-D4": 7.39, "B2GP-PLYP-D3(BJ)": 7.89, "CCSD(T)": 7.21}, "Hartree–Fock_orbitals_[binding_eV,kinetic_eV,electrons]": [[7.0, 49.4, 1, "moved to the ionisation energy"], [9.5, 74.5, 1], [9.9, 66.1, 1], [12.1, 58.0, 1], [13.2, 55.9, 1], [13.5, 56.4, 1], [13.5, 72.2, 1], [14.2, 85.2, 1], [14.4, 119.3, 1], [14.9, 169.8, 1], [15.0, 55.9, 1], [15.5, 52.5, 1], [16.0, 35.4, 2], [16.2, 43.0, 1], [16.3, 30.6, 1], [16.3, 52.6, 2], [17.3, 60.2, 1], [17.7, 56.5, 1], [18.2, 194.7, 2], [18.7, 68.0, 1], [18.9, 59.4, 2], [19.3, 147.3, 2], [19.6, 178.9, 1], [21.1, 128.5, 1], [21.3, 64.5, 1], [23.1, 97.4, 1], [25.3, 11.9, 2], [26.7, 71.9, 1], [39.0, 74.6, 2], [39.9, 78.3, 1], [41.4, 76.7, 1], [77.6, 113.7, 3], [87.0, 116.3, 3], [121.6, 60.1, 1], [129.5, 61.0, 1], [307.5, 436.0, 2], [424.5, 601.9, 2], [560.3, 794.4, 4]], "BEB_cross_section_Å²": {"8 eV": 0.091, "10 eV": 0.334, "12 eV": 0.696, "15 eV": 1.37, "20 eV": 3.27, "30 eV": 6.86, "50 eV": 10.4, "70 eV": 11.6, "100 eV": 11.9, "200 eV": 10.3, "500 eV": 6.55, "1000 eV": 4.12}, "its_peak": {"eV": 93, "Å²": 11.9}, "BEB_rate_coefficient_for_Maxwellian_electrons_m³_per_s": {"kT = 2 eV": {"value": 4.2e-16, "with_the_methods'_highest_and_lowest_ionisation_energies": [3e-16, 4.2e-16]}, "kT = 3 eV": {"value": 2.4e-15, "with_the_methods'_highest_and_lowest_ionisation_energies": [2e-15, 2.4e-15]}, "kT = 5 eV": {"value": 1.4e-14, "with_the_methods'_highest_and_lowest_ionisation_energies": [1.2e-14, 1.4e-14]}, "kT = 10 eV": {"value": 7e-14, "with_the_methods'_highest_and_lowest_ionisation_energies": [6.7e-14, 7e-14]}}, "on_G₀W₀'s_levels": {"G₀W₀_levels_[binding_eV,kinetic_eV,electrons,make-up]": [[7.5, 93.5, 1, "35% N 2p, 31% O 2p"], [7.7, 90.4, 1, "34% N 2p, 32% O 2p"], [7.8, 146.7, 1, "67% Co 3d"], [8.1, 175.7, 1, "85% Co 3d"], [8.2, 156.2, 1, "72% Co 3d"], [8.5, 134.9, 1, "50% Co 3d"], [8.7, 160.5, 1, "68% Co 3d"], [8.8, 191.0, 1, "89% Co 3d"], [9.1, 192.4, 1, "90% Co 3d"], [9.7, 187.5, 1, "83% Co 3d"], [12.2, 31.1, 1, "65% P 3p"], [12.4, 70.4, 1, "47% P 3p, 30% Co 3d"], [13.9, 60.4, 1, "48% O 2p, 42% N 2p"], [14.2, 45.6, 1, "34% O 2p, 27% N 2p"], [14.6, 32.4, 1, "32% P 3p, 32% H 1s"], [14.8, 19.1, 3, "48% H 1s, 45% P 3p"], [15.1, 77.3, 1, "30% O 2p"], [15.2, 57.0, 1, "26% C 2s, 24% C 2p"], [15.7, 55.7, 6, "61% O 2p"], [15.8, 68.9, 1, "40% O 2p"], [16.5, 69.3, 1, "43% O 2p, 22% N 2p"], [18.9, 69.7, 2, "50% O 2p, 22% C 2s"], [19.9, 74.2, 1, "37% N 2s, 21% O 2s"], [21.7, 71.2, 1, "38% N 2s, 20% O 2s"], [22.0, 10.8, 1, "58% P 3s, 36% H 1s"], [22.0, 14.6, 1, "54% P 3s, 34% H 1s"], [33.9, 75.1, 1, "48% O 2s, 26% N 2s"], [34.8, 78.2, 3, "55% O 2s"], [67.0, 113.7, 3, "99% Co 3p", "DFT's"], [69.4, 114.7, 3, "99% Co 3p", "DFT's"], [105.1, 59.9, 1, "97% Co 3s", "DFT's"], [107.4, 60.3, 1, "97% Co 3s", "DFT's"], [282.7, 435.4, 2, "99% C 1s", "DFT's"], [394.4, 601.5, 2, "100% N 1s", "DFT's"], [524.7, 793.7, 4, "100% O 1s", "DFT's"]], "BEB_cross_section_Å²": {"8 eV": 0.0536, "10 eV": 0.612, "12 eV": 1.27, "15 eV": 2.39, "20 eV": 5.28, "30 eV": 9.79, "50 eV": 13.9, "70 eV": 15.2, "100 eV": 15.4, "200 eV": 13.2, "500 eV": 8.43, "1000 eV": 5.31}, "its_peak": {"eV": 89, "Å²": 15.4}, "BEB_rate_coefficient_for_Maxwellian_electrons_m³_per_s": {"kT = 2 eV": 7e-16, "kT = 3 eV": 4.1e-15, "kT = 5 eV": 2.2e-14, "kT = 10 eV": 1e-13}, "agreement": "Its first level, at 7.48 eV, is 5% above ωB97M-V's vertical ionisation energy. Its peak is 30% above that on Hartree–Fock's levels, and its rate at kT = 3 eV is 67% above theirs."}, "in_ωB97M-V": {"dipole_moment_D": 4.55, "mean_polarisability_Å³": 13.7}, "atoms_in_ωB97X-D3(BJ)_Å": "Co 0.000 0.000 0.000; C -1.382 -0.143 -1.164; O -2.261 -0.136 -1.888; N 0.056 1.137 1.277; O 0.076 1.966 2.113; P 1.872 -0.592 -1.078; H 2.035 -0.175 -2.413; H 3.127 -0.173 -0.597; H 2.204 -1.948 -1.277", "notes_on_the_results": {"doubts": ["Hartree–Fock settled in another electronic state than DFT's, so the sum on its levels is rougher than usual.", "In ωB97M-V, Co(CO)(NO)(PH3) is a mixture of spins (⟨S²⟩ is 1.24, against 0.00 for a pure singlet), and no energy is corrected for that.", "In ωB97M-V, Co(CO)(NO)(PH3)⁺ at the neutral's structure is a mixture of spins (⟨S²⟩ is 1.39, against 0.75 for a pure doublet), and no energy is corrected for that.", "In B2GP-PLYP-D3(BJ), Co(CO)(NO)(PH3)⁺ at the neutral's structure slid away from the electronic state that it started in."]}, "run_times": ["ωB97X-D3(BJ) relaxations of a neutral species, with its vibrations, and its single points in four functionals and with spin–orbit coupling, and its ions at that structure, its Hartree–Fock orbitals and its dipole in small fields, in PySCF (9 atoms): 1,018 s on 8 vCPUs (Intel Xeon).", "ωB97X-D3(BJ) single points of a neutral and its cation, with the neutral's Hartree–Fock orbitals and G0W0 levels, in PySCF (9 atoms): 231 s on 4 vCPUs (Intel Xeon)."]}